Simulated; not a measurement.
{"material": "Si/Si₀.₁₂₅Ge₀.₈₇₅ on Si₀.₇₅Ge₀.₂₅(001)", "family": "junctions of silicon, germanium and tin", "design": {"substrate": "Si0.75Ge0.25", "face": "001", "first": "Si", "second": "Si0.125Ge0.875"}, "junction": "Si/Si₀.₁₂₅Ge₀.₈₇₅ on Si₀.₇₅Ge₀.₂₅(001)", "substrate": "Si0.75Ge0.25", "face": "001", "method": "VASP. Each layer is strained to the substrate's lattice and relaxed in r²SCAN+rVV10. Its band edges are HSE06's, plus the shift that spin–orbit coupling gives the valence edge in r²SCAN. A superlattice of the two, relaxed in r²SCAN, lines them up. An alloy's conduction edge is the centre of its lowest unfolded valley. Its valence edge comes from the centre of its cell's three top levels, split again by the standard three-band formula, with its parents' calculated splitting under this strain and the cell's own strength of spin–orbit coupling.", "check_against_measurements": {"summary": "Against 19 measured junctions on (001), the barrier for holes missed by 0.10 eV on average, which passed narrowly. Most were measured by only one laboratory each, 17 have pure silicon as one side, and only three differ in tin, by up to 10%. The four barriers for electrons all join silicon to alloys with at most 35% germanium, so those in germanium-rich or tin alloys are unchecked, as are junctions of germanium with its tin alloys, the (110) face and the gaps.", "properties": {"barrier for holes": {"bar": "met", "least_change_taken_as_resolved": "0.2 eV"}, "barrier for electrons": {"bar": "missed, with only four measured junctions against the six needed, though those were 0.05 eV off on average", "least_change_taken_as_resolved": "0.2 eV"}}}, "limits": "The atoms are at rest and the interfaces abrupt. Each layer is taken as coherent and uniform, whether or not it could be grown so. This method's gaps are mostly too small, by up to about 0.3 eV in cubic III–V compounds, 0.5 in cubic II–VI ones and 0.9 in ZnO, so it can close a narrow gap that is really open. Against the centre of the top levels in cells of 256 atoms, in r²SCAN without spin–orbit coupling, an alloy's valence edge was mostly within 0.04 eV, but up to 0.12 too low in alloys of very unlike anions, whose highest, partly localised level lay up to 0.18 above it. The small cell also mixes the valleys, so the conduction edge can lie 0.3 eV above the cell's lowest level, and is then uncertain by about 0.1.", "definition": "A barrier is the step in energy that a carrier meets in passing from the first layer into the second, as the mean of the superlattice's two interfaces. For electrons it is the second layer's conduction edge less the first's, and for holes the first layer's valence edge less the second's.", "barriers_eV": {"HSE06": {"electrons": 0.486, "holes": -0.708}, "HSE06 with spin–orbit coupling": {"electrons": 0.486, "holes": -0.792}}, "alignment_as_calculated": "of type II, with electrons in the first layer and holes in the second, whose edges lie 0.17 eV apart (within the method's error of touching)", "first_layer": {"material": "Si", "cell": "four atoms", "unstrained_a_by_Vegards_law_A": 5.432, "mean_strain_in_plane_percent": 0.99, "strain_along_growth_axis_percent": -0.77, "mean_tensile_stress_in_plane_GPa": 1.8, "mean_bond_lengths_A": {"Si–Si": 2.362}, "band_gap_eV": {"HSE06": 0.964, "HSE06 with spin–orbit coupling": 0.961}, "HSE06_valleys_above_conduction_edge_eV": {"Δ": [0.16, 0.16, 0.0], "X": [0.31, 0.31, 0.16], "L": [1.12, 1.12, 1.12, 1.12], "Γ": [2.22]}, "r2SCAN_splitting_of_top_two_valence_bands_eV": 0.117, "structure_before_relaxing": {"cell_A": [[3.879, 0.0, 0.0], [0.0, 3.879, 0.0], [0.0, 0.0, 5.382]], "symbols": ["Si", "Si", "Si", "Si"], "positions_A": [[0.0, 0.0, 0.673], [1.94, 0.0, 2.018], [1.94, 1.94, 3.364], [0.0, 1.94, 4.709]]}, "structure_after_relaxing": {"cell_A": [[3.879, 0.0, 0.0], [0.0, 3.879, 0.0], [0.0, 0.0, 5.39]], "symbols": ["Si", "Si", "Si", "Si"], "positions_A": [[-0.0, 0.0, 0.674], [1.94, -0.0, 2.021], [1.94, 1.94, 3.369], [0.0, 1.94, 4.716]]}}, "second_layer": {"material": "Si0.125Ge0.875", "cell": "one special quasirandom structure of 32 atoms", "unstrained_a_by_Vegards_law_A": 5.623, "mean_strain_in_plane_percent": -2.44, "strain_along_growth_axis_percent": 1.7, "mean_tensile_stress_in_plane_GPa": -3.8, "mean_bond_lengths_A": {"Ge–Ge": 2.419, "Si–Ge": 2.382, "Si–Si": 2.347}, "band_gap_eV": {"HSE06": 0.742, "HSE06 with spin–orbit coupling": 0.654}, "HSE06_valleys_above_conduction_edge_eV": {"Δ": [0.0, 0.0, 0.38], "L": [0.17, 0.15, 0.17, 0.17], "X": [0.18, 0.17, 0.5], "Γ": [0.74]}, "splitting_of_top_two_valence_bands_from_its_parents_under_this_strain_eV": 0.129, "small_cells_own_highest_level_above_the_valence_edge_eV": -0.002, "structure_before_relaxing": {"cell_A": [[7.758, 0.0, 0.0], [0.0, 7.758, 0.0], [0.0, 0.0, 11.51]], "symbols": ["Si", "Si", "Ge", "Ge", "Ge", "Ge", "Ge", "Ge", "Ge", "Ge", "Ge", "Ge", "Ge", "Ge", "Ge", "Ge", "Ge", "Ge", "Ge", "Si", "Ge", "Ge", "Ge", "Si", "Ge", "Ge", "Ge", "Ge", "Ge", "Ge", "Ge", "Ge"], "positions_A": [[0.0, 0.0, 0.719], [1.94, 0.0, 2.158], [1.94, 1.94, 3.597], [0.0, 1.94, 5.036], [0.0, 0.0, 6.474], [1.94, 0.0, 7.913], [1.94, 1.94, 9.352], [0.0, 1.94, 10.79], [0.0, 3.879, 0.719], [1.94, 3.879, 2.158], [1.94, 5.819, 3.597], [0.0, 5.819, 5.036], [0.0, 3.879, 6.474], [1.94, 3.879, 7.913], [1.94, 5.819, 9.352], [0.0, 5.819, 10.79], [3.879, 0.0, 0.719], [5.819, 0.0, 2.158], [5.819, 1.94, 3.597], [3.879, 1.94, 5.036], [3.879, 0.0, 6.474], [5.819, 0.0, 7.913], [5.819, 1.94, 9.352], [3.879, 1.94, 10.79], [3.879, 3.879, 0.719], [5.819, 3.879, 2.158], [5.819, 5.819, 3.597], [3.879, 5.819, 5.036], [3.879, 3.879, 6.474], [5.819, 3.879, 7.913], [5.819, 5.819, 9.352], [3.879, 5.819, 10.79]]}, "structure_after_relaxing": {"cell_A": [[7.758, 0.0, 0.0], [0.0, 7.758, 0.0], [0.0, 0.0, 11.437]], "symbols": ["Si", "Si", "Ge", "Ge", "Ge", "Ge", "Ge", "Ge", "Ge", "Ge", "Ge", "Ge", "Ge", "Ge", "Ge", "Ge", "Ge", "Ge", "Ge", "Si", "Ge", "Ge", "Ge", "Si", "Ge", "Ge", "Ge", "Ge", "Ge", "Ge", "Ge", "Ge"], "positions_A": [[0.025, 0.006, 0.743], [1.923, 0.009, 2.123], [1.962, 1.909, 3.568], [0.004, 1.936, 4.997], [0.0, 0.005, 6.439], [1.948, 0.008, 7.864], [1.962, 1.936, 9.322], [0.004, 1.909, 10.751], [0.0, 3.876, 0.721], [1.948, 3.871, 2.145], [1.94, 5.85, 3.538], [0.005, 5.822, 4.997], [0.004, 3.875, 6.434], [1.944, 3.871, 7.869], [1.94, 5.822, 9.293], [0.005, 5.85, 10.751], [3.853, 0.026, 0.715], [5.837, 0.008, 2.123], [5.795, 1.934, 3.59], [3.874, 1.931, 4.991], [3.879, 0.027, 6.412], [5.811, 0.009, 7.863], [5.797, 1.932, 9.327], [3.876, 1.934, 10.728], [3.879, 3.852, 0.692], [5.811, 3.871, 2.145], [5.817, 5.824, 3.563], [3.874, 5.827, 4.993], [3.875, 3.852, 6.405], [5.815, 3.871, 7.868], [5.82, 5.826, 9.298], [3.876, 5.823, 10.728]]}}, "superlattice_before_relaxing": {"cell_A": [[7.758, 0.0, 0.0], [0.0, 7.758, 0.0], [0.0, 0.0, 33.326]], "symbols": ["Si", "Si", "Si", "Si", "Si", "Si", "Si", "Si", "Si", "Si", "Si", "Si", "Si", "Si", "Si", "Si", "Si", "Si", "Si", "Si", "Si", "Si", "Si", "Si", "Si", "Si", "Si", "Si", "Si", "Si", "Si", "Si", "Si", "Si", "Si", "Si", "Si", "Si", "Si", "Si", "Si", "Si", "Si", "Si", "Si", "Si", "Si", "Si", "Si", "Si", "Ge", "Ge", "Ge", "Ge", "Ge", "Ge", "Ge", "Ge", "Ge", "Ge", "Ge", "Ge", "Ge", "Ge", "Ge", "Ge", "Ge", "Si", "Ge", "Ge", "Ge", "Si", "Ge", "Ge", "Ge", "Ge", "Ge", "Ge", "Ge", "Ge", "Si", "Si", "Ge", "Ge", "Ge", "Ge", "Ge", "Ge", "Ge", "Ge", "Ge", "Si", "Ge", "Ge", "Ge", "Ge"], "positions_A": [[0.0, 0.0, 0.674], [1.94, 0.0, 2.021], [1.94, 1.94, 3.369], [0.0, 1.94, 4.716], [0.0, 0.0, 6.064], [1.94, 0.0, 7.411], [1.94, 1.94, 8.759], [0.0, 1.94, 10.106], [0.0, 0.0, 11.454], [1.94, 0.0, 12.801], [1.94, 1.94, 14.149], [0.0, 1.94, 15.497], [0.0, 3.879, 0.674], [1.94, 3.879, 2.021], [1.94, 5.819, 3.369], [0.0, 5.819, 4.716], [0.0, 3.879, 6.064], [1.94, 3.879, 7.411], [1.94, 5.819, 8.759], [0.0, 5.819, 10.106], [0.0, 3.879, 11.454], [1.94, 3.879, 12.801], [1.94, 5.819, 14.149], [0.0, 5.819, 15.497], [3.879, 0.0, 0.674], [5.819, 0.0, 2.021], [5.819, 1.94, 3.369], [3.879, 1.94, 4.716], [3.879, 0.0, 6.064], [5.819, 0.0, 7.411], [5.819, 1.94, 8.759], [3.879, 1.94, 10.106], [3.879, 0.0, 11.454], [5.819, 0.0, 12.801], [5.819, 1.94, 14.149], [3.879, 1.94, 15.497], [3.879, 3.879, 0.674], [5.819, 3.879, 2.021], [5.819, 5.819, 3.369], [3.879, 5.819, 4.716], [3.879, 3.879, 6.064], [5.819, 3.879, 7.411], [5.819, 5.819, 8.759], [3.879, 5.819, 10.106], [3.879, 3.879, 11.454], [5.819, 3.879, 12.801], [5.819, 5.819, 14.149], [3.879, 5.819, 15.497], [0.025, 0.006, 16.913], [1.923, 0.009, 18.293], [1.962, 1.909, 19.738], [0.004, 1.936, 21.167], [0.0, 0.005, 22.61], [1.948, 0.008, 24.034], [1.962, 1.936, 25.492], [0.004, 1.909, 26.921], [0.0, 3.876, 16.891], [1.948, 3.871, 18.316], [1.94, 5.85, 19.709], [0.005, 5.822, 21.168], [0.004, 3.875, 22.604], [1.944, 3.871, 24.039], [1.94, 5.822, 25.463], [0.005, 5.85, 26.922], [3.853, 0.026, 16.885], [5.837, 0.008, 18.293], [5.795, 1.934, 19.761], [3.874, 1.931, 21.161], [3.879, 0.027, 22.582], [5.811, 0.009, 24.034], [5.797, 1.932, 25.498], [3.876, 1.934, 26.898], [3.879, 3.852, 16.862], [5.811, 3.871, 18.316], [5.817, 5.824, 19.733], [3.874, 5.827, 21.163], [3.875, 3.852, 22.575], [5.815, 3.871, 24.039], [5.82, 5.826, 25.468], [3.876, 5.823, 26.898], [0.025, 0.006, 28.35], [1.923, 0.009, 29.731], [1.962, 1.909, 31.175], [0.004, 1.936, 32.604], [0.0, 3.876, 28.328], [1.948, 3.871, 29.753], [1.94, 5.85, 31.146], [0.005, 5.822, 32.605], [3.853, 0.026, 28.322], [5.837, 0.008, 29.73], [5.795, 1.934, 31.198], [3.874, 1.931, 32.599], [3.879, 3.852, 28.3], [5.811, 3.871, 29.753], [5.817, 5.824, 31.171], [3.874, 5.827, 32.601]]}, "superlattice_after_relaxing": {"cell_A": [[7.758, 0.0, 0.0], [0.0, 7.758, 0.0], [0.0, 0.0, 33.326]], "symbols": ["Si", "Si", "Si", "Si", "Si", "Si", "Si", "Si", "Si", "Si", "Si", "Si", "Si", "Si", "Si", "Si", "Si", "Si", "Si", "Si", "Si", "Si", "Si", "Si", "Si", "Si", "Si", "Si", "Si", "Si", "Si", "Si", "Si", "Si", "Si", "Si", "Si", "Si", "Si", "Si", "Si", "Si", "Si", "Si", "Si", "Si", "Si", "Si", "Si", "Si", "Ge", "Ge", "Ge", "Ge", "Ge", "Ge", "Ge", "Ge", "Ge", "Ge", "Ge", "Ge", "Ge", "Ge", "Ge", "Ge", "Ge", "Si", "Ge", "Ge", "Ge", "Si", "Ge", "Ge", "Ge", "Ge", "Ge", "Ge", "Ge", "Ge", "Si", "Si", "Ge", "Ge", "Ge", "Ge", "Ge", "Ge", "Ge", "Ge", "Ge", "Si", "Ge", "Ge", "Ge", "Ge"], "positions_A": [[0.0, -0.001, 0.694], [1.943, 0.003, 2.025], [1.94, 1.941, 3.371], [-0.001, 1.941, 4.715], [-0.001, -0.002, 6.06], [1.939, -0.001, 7.41], [1.94, 1.94, 8.758], [-0.001, 1.941, 10.104], [0.0, -0.0, 11.447], [1.938, -0.002, 12.793], [1.933, 1.935, 14.14], [0.005, 1.911, 15.499], [0.006, 3.88, 0.683], [1.945, 3.876, 2.019], [1.944, 5.817, 3.366], [-0.001, 5.817, 4.709], [-0.0, 3.88, 6.062], [1.939, 3.879, 7.41], [1.94, 5.818, 8.758], [-0.0, 5.817, 10.104], [-0.002, 3.879, 11.453], [1.935, 3.88, 12.802], [1.933, 5.823, 14.146], [0.005, 5.848, 15.509], [3.878, 0.023, 0.675], [5.814, 0.003, 2.022], [5.818, 1.942, 3.367], [3.88, 1.94, 4.717], [3.88, -0.001, 6.063], [5.819, -0.001, 7.41], [5.818, 1.94, 8.757], [3.88, 1.941, 10.107], [3.88, -0.001, 11.45], [5.821, -0.002, 12.795], [5.826, 1.929, 14.15], [3.875, 1.932, 15.473], [3.872, 3.855, 0.655], [5.812, 3.876, 2.007], [5.814, 5.816, 3.362], [3.88, 5.818, 4.716], [3.88, 3.879, 6.064], [5.819, 3.879, 7.41], [5.819, 5.818, 8.757], [3.88, 5.816, 10.106], [3.882, 3.88, 11.46], [5.824, 3.881, 12.812], [5.826, 5.829, 14.156], [3.875, 5.826, 15.477], [0.026, 0.007, 16.888], [1.918, 0.007, 18.28], [1.963, 1.908, 19.725], [0.004, 1.936, 21.158], [0.0, 0.007, 22.607], [1.948, 0.009, 24.034], [1.963, 1.936, 25.496], [0.004, 1.909, 26.929], [0.001, 3.874, 16.863], [1.944, 3.875, 18.303], [1.936, 5.852, 19.701], [0.005, 5.823, 21.165], [0.004, 3.873, 22.602], [1.944, 3.87, 24.04], [1.94, 5.823, 25.466], [0.004, 5.851, 26.929], [3.852, 0.002, 16.877], [5.842, 0.006, 18.28], [5.794, 1.934, 19.748], [3.874, 1.933, 21.152], [3.879, 0.029, 22.576], [5.81, 0.009, 24.034], [5.796, 1.932, 25.502], [3.876, 1.934, 26.905], [3.878, 3.878, 16.851], [5.815, 3.875, 18.303], [5.821, 5.825, 19.725], [3.874, 5.826, 21.155], [3.875, 3.851, 22.571], [5.814, 3.871, 24.039], [5.819, 5.827, 25.472], [3.876, 5.823, 26.906], [0.025, 0.006, 28.36], [1.922, 0.011, 29.742], [1.962, 1.906, 31.193], [0.004, 1.934, 32.632], [0.0, 3.876, 28.339], [1.948, 3.87, 29.767], [1.941, 5.852, 31.158], [0.005, 5.823, 32.622], [3.852, 0.028, 28.332], [5.837, 0.01, 29.742], [5.794, 1.932, 31.217], [3.872, 1.927, 32.623], [3.879, 3.85, 28.309], [5.81, 3.869, 29.767], [5.816, 5.825, 31.183], [3.873, 5.829, 32.622]]}, "run_times": ["r²SCAN+rVV10 relaxation of a strained layer in VASP, 2 runs (4 to 32 atoms): 111 to 1,352 s each on 16 vCPUs (AMD EPYC).", "r²SCAN and HSE06 levels of a strained layer in VASP, 2 runs (4 to 32 atoms): 34 to 2,584 s each on 16 vCPUs (AMD EPYC, Intel Xeon).", "r²SCAN levels of a strained layer, without and with spin–orbit coupling, in VASP, 2 runs (4 to 32 atoms): 35 to 1,001 s each on 16 vCPUs (AMD EPYC, Intel Xeon).", "r²SCAN relaxation of the superlattice in VASP (96 atoms): 401 s on 60 vCPUs (Intel Xeon)."]}